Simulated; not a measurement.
{"formula": "BaCrS2", "space_group": "P4/nmm", "property": "lattice thermal conductivity", "of": {"temperature_K": 300}, "method": {"name": "the phonons' Boltzmann equation with three-phonon, four-phonon and isotope scattering but none by electrons or spins, and wave-like tunnelling between branches, on forces from r²SCAN", "program": "The DFT code, phono3py 4.13 and FourPhonon 1.3, with our own scripts for the force constants", "known_error": "In our test of r²SCAN near 300 K on 44 crystals that are bonded in three dimensions, it lay typically 13% above single crystals' measured values and 50% above polycrystals', and one in ten was off by a factor of 2. None of those was a metal or a magnet, or held hydrogen."}, "notes": ["The conductivity is a mean over directions, for the perfect lattice as it is at 0 K, whether or not that survives to this temperature.", "The force constants were fitted to the forces in 48 randomly displaced supercells, without the long-range forces of Born charges, which need a gap.", "The forces are those of the antiferromagnetic state that was calculated, at 0 K. Heat that the spins carry is left out, and so is their scattering of phonons. That scattering would lower the lattice's part, above all where the spins are disordered.", "In r²SCAN the crystal has no gap, or one of under 0.1 eV. Heat that electrons carry, which is most of a good metal's, is left out, and so is their scattering of phonons. In our test, InAs, InSb and black phosphorus, whose calculated gaps are under 0.1 eV, came within 13% of their measured conductivities. Cu, TiC and θ-TaN came within 15% of the lattice's part in published calculations that have that scattering, but W was 4 times as high. Al was about 2 to 3.5 times as high as published even without it. TiN, HfN, TaC and NbC, which were checked for their high values, were 4 to 9 times as high as published lattice parts.", "The strongest bonds set the cubic forces' share, which says little of a loosely held atom.", "The carriers' medians are weighted by the heat that each mode carries, and that of the free path needn't be the product of the other two. These medians follow whichever modes still carry the heat, so more scattering can raise them.", "Branches are counted from the lowest at each wavevector.", "The phonons' mesh has 1,183 wavevectors, and a listed mode's share of the heat is that of all its equivalent wavevectors together. The modes nearest Γ also stand for the longer waves that the mesh misses, so their shares, and those of the lowest frequencies, depend on the mesh.", "Tunnelling between branches is in the conductivity, and is left out of the shares of the heat and of the medians.", "The grains' walls are taken to scatter every phonon. The values by axis within one grain have the bulk crystal's tunnelling.", "An element's sites are numbered in the order in which the structure lists them.", "The heat capacity and the diffusivity too are the vibrations' alone.", "The supercells' electrons are smeared by 0.2 eV, which weakens any anomaly that comes from the Fermi surface.", "Wavevectors q are in the reciprocal axes of the conventional cell.", "The remaining notes are on the crystal's structure and ground state.", "r²SCAN can give a metal moments that are too large, or that the real one lacks, and can choose the wrong order.", "r²SCAN puts the magnetic metals Cr, Fe and Co too low in energy beside many of their compounds, so this crystal's energy above the hull may be too high."], "caution": "The crystal's structure or ground state is in some doubt; see the notes after the results.", "values": {"conductivity_W_per_m_K": 3.2, "conductivity_by_axis_W_per_m_K": {"a": 3.6, "b": 3.6, "c": 2.4}, "isotopically_pure_conductivity_W_per_m_K": 3.3, "conductivity_in_100_nm_grains_W_per_m_K": 2.5, "conductivity_by_axis_within_one_100_nm_grain_W_per_m_K": {"a": 3.0, "b": 3.0, "c": 1.5}, "frequency_below_which_heat_is_carried_in_100_nm_grains_cm-1": {"50%": 68, "90%": 222}, "percent_of_heat_by_the_lowest_three_branches_in_100_nm_grains": 45, "lattice_thermal_diffusivity_mm2_per_s": 2.0, "isochoric_heat_capacity_MJ_per_m3_K": 1.59, "heat_carriers": {"median_free_path_nm": 13, "median_speed_km_per_s": 2.0, "median_lifetime_ps": 6.5, "percent_of_heat_capacity_that_carries_half_the_heat": 3.9}, "frequency_below_which_heat_is_carried_cm-1": {"50%": 55, "90%": 209}, "percent_of_heat_by_frequency_cm-1": {"0 to 50": 43, "50 to 100": 26, "100 to 150": 9, "150 to 200": 8, "200 to 250": 8, "250 to 300": 4, "over 300": 1}, "percent_of_heat_by_branch": {"1": 24, "2": 19, "3": 12, "4": 4, "5": 5, "6": 2, "7 to 24": 35}, "modes_that_carry_the_most_heat": [{"branch": 3, "at": "q = (1/13, 0, 1/7)", "equivalent_wavevectors": 8, "frequency_cm-1": 31, "speed_km_per_s": 3.9, "lifetime_ps": 31, "percent_of_heat": 3.3}, {"branch": 1, "at": "q = (1/13, 0, 0)", "equivalent_wavevectors": 4, "frequency_cm-1": 11, "speed_km_per_s": 2.0, "lifetime_ps": 170, "percent_of_heat": 3.1}, {"branch": 1, "at": "q = (0, 0, 1/7)", "equivalent_wavevectors": 2, "frequency_cm-1": 10, "speed_km_per_s": 2.0, "lifetime_ps": 260, "percent_of_heat": 2.0}, {"branch": 2, "at": "q = (0, 0, 1/7)", "equivalent_wavevectors": 2, "frequency_cm-1": 10, "speed_km_per_s": 2.0, "lifetime_ps": 260, "percent_of_heat": 2.0}, {"branch": 3, "at": "q = (1/13, 0, 0)", "equivalent_wavevectors": 4, "frequency_cm-1": 25, "speed_km_per_s": 4.1, "lifetime_ps": 23, "percent_of_heat": 1.7}, {"branch": 2, "at": "q = (2/13, 1/13, 1/7)", "equivalent_wavevectors": 16, "frequency_cm-1": 34, "speed_km_per_s": 2.9, "lifetime_ps": 14, "percent_of_heat": 1.3}, {"branch": 3, "at": "q = (0, 0, 1/7)", "equivalent_wavevectors": 2, "frequency_cm-1": 25, "speed_km_per_s": 4.7, "lifetime_ps": 27, "percent_of_heat": 1.2}, {"branch": 2, "at": "q = (1/13, 1/13, 0)", "equivalent_wavevectors": 4, "frequency_cm-1": 16, "speed_km_per_s": 1.9, "lifetime_ps": 82, "percent_of_heat": 1.2}], "heat_capacity_weighted_anharmonic_linewidth_percent_of_frequency": 2.2, "cubic_forces_at_classical_thermal_displacements_percent_of_harmonic": 22, "four_phonon_percent_of_heat_carrying_phonons_scattering": 13, "tunnelling_percent_of_conductivity": 4}, "structure": {"origin_choice": 2, "cell": {"a": 4.615, "c": 9.147}, "sites": [["Ba", "2c", 0.25, 0.25, 0.3114], ["Cr", "2c", 0.25, 0.25, 0.9158], ["S", "2a", 0.75, 0.25, 0], ["S", "2c", 0.25, 0.25, 0.6512]], "relaxed_in": "r²SCAN", "starting_structure": "a measured one from the Crystallography Open Database"}, "ground_state": {"method": "r²SCAN", "program": "dft", "energy_above_hull_meV_per_atom": 14, "magnetic_order": "antiferromagnetic", "kind_of_order_is_decided_in_this_method": false}, "notes_on_the_results": {"notes": ["The conductivity would be 16% higher without four-phonon scattering, and 3% lower in the relaxation-time approximation.", "Our own correction for the longest sound waves, which phono3py's mesh samples poorly, gives 8% of the conductivity.", "Tunnelling isn't calculated again for the mean values without four-phonon scattering, with one isotope of each element and in grains, but is held at 0.12 W/(m K).", "By the fitted force constants, the lowest optical mode at Γ is 53 cm⁻¹, moving the atoms mostly perpendicular to c, with 90% of its kinetic energy on Ba; and the lowest mode of the waves that double the cell, at Z, is 33 cm⁻¹, moving the atoms mostly perpendicular to c, with 84% of its kinetic energy on Ba and 15% on S (14% on S2). Under 40 cm⁻¹ the fit can be off by tens of cm⁻¹, and can hide a weak instability.", "A separate calculation of its harmonic spectrum, by frozen waves, found no imaginary mode at its own wavevectors.", "The remaining notes are on the crystal's structure and ground state.", "The crystal's relaxation began in space group Pmmn with 8 atoms in the primitive cell, and ended within 0.03 Å of the higher symmetry of space group P4/nmm.", "The magnetic order is undecided, since the lowest states are too close to rank with confidence.", "The Cr ions lie on a symmetry axis and, by a rough count from the net moment, may have their d level partly filled, and no run started from a Jahn–Teller distortion that alternates from ion to ion. So r²SCAN could have missed a gap that needs such a distortion, or an order of the orbitals or charges.", "The ground state's bands, in r²SCAN, touch or overlap only slightly, and that functional can close a real gap."]}, "run_times": {"this_property": ["Drawing of randomly displaced supercells: 1 s on 4 vCPUs (Intel Xeon).", "r²SCAN single point, 52 runs (spin-polarised): from 52 s (48 atoms, 24 k-points) to 3.9 min (80 atoms, 32 k-points) on 16 vCPUs (AMD EPYC), summing to 1.7 h.", "phono3py and FourPhonon, phonon Boltzmann transport with three-phonon scattering and randomly sampled four-phonon processes, after a fit of force constants to given forces (8 atoms, 1,183 three-phonon q-points): 2.4 min on 16 vCPUs (AMD EPYC).", "Together these used 27 vCPU-hours."]}}